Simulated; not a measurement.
{"series": "Loss of H from MHCl3 as a radical, in the gas", "what_changes": "the central atom, M", "about": "These values are gathered from the members' own records, and the series may have further members that aren't given here. A pair of members is compared in the methods that have both. The methods disagree on it if two put it in opposite orders, each by more than any stated margin, and it's otherwise too close to tell if one is within that margin. Signs are counted likewise. A percentage is null where the mean size is within the margin. Agreement between methods doesn't show that they're right.", "quantities": [{"quantity": "the reaction's enthalpy at 298 K, in kJ/mol", "methods_and_checks": [{"for": ["TiHCl3", "ZrHCl3", "HfHCl3", "VHCl3"], "about": "Single points, in Gaussian bases, on PBE0-D3(BJ) structures, with shared vibrational and spin–orbit terms. CCSD(T) is in a triple-zeta basis, with MP2's correction to quadruple zeta. A member may never have been made. The check that follows covers only the members that are marked as within it. On 30 measured transition metals' bond enthalpies (nearly all to F, Cl or methyl, and none of them to Zr or Hf), ωB97M-V is off by a mean of 18 kJ/mol (4.8%), and passes the marks that were set beforehand."}, {"for": ["CHCl3", "SiHCl3", "SnHCl3"], "about": "Single points, in Gaussian bases, on PBE0-D3(BJ) structures, with shared vibrational and spin–orbit terms. CCSD(T) is in a triple-zeta basis, with MP2's correction to quadruple zeta. A member may never have been made. The check that follows covers only the members that are marked as within it. On 36 measured main-group bond enthalpies (nearly all to H, halogens or alkyls, and none of them to Ga or In), ωB97M-V is off by a mean of 10 kJ/mol (3.1%), and passes the marks that were set beforehand."}], "members": [{"member": "TiHCl3", "ωB97M-V": 200.9, "PBE0-D3(BJ)": 198.5, "r²SCAN-D4": 225.3, "ωB97M(2)": 212.9, "CCSD(T)": 220.5}, {"member": "ZrHCl3", "ωB97M-V": 288.3, "PBE0-D3(BJ)": 277.1, "r²SCAN-D4": 282.4, "ωB97M(2)": 284.9, "CCSD(T)": 289.8}, {"member": "HfHCl3", "ωB97M-V": 320.2, "PBE0-D3(BJ)": 305.9, "r²SCAN-D4": 309.4, "ωB97M(2)": 316.8, "CCSD(T)": 318.7}, {"member": "VHCl3", "note": "The DFT code warned of VCl3 in CCSD(T) (reference not lowest), so that method's value is less sure.", "ωB97M-V": 164.3, "PBE0-D3(BJ)": 162.3, "r²SCAN-D4": 194.5, "ωB97M(2)": 186.9, "CCSD(T)": 186.0}, {"member": "CHCl3", "note": "It's within the check.", "ωB97M-V": 389.9, "PBE0-D3(BJ)": 369.3, "r²SCAN-D4": 364.1, "ωB97M(2)": 391.5, "CCSD(T)": 391.7}, {"member": "SiHCl3", "note": "It's within the check.", "ωB97M-V": 387.9, "PBE0-D3(BJ)": 363.9, "r²SCAN-D4": 363.4, "ωB97M(2)": 388.3, "CCSD(T)": 388.1}, {"member": "SnHCl3", "note": "It's within the check.", "ωB97M-V": 292.2, "PBE0-D3(BJ)": 277.4, "r²SCAN-D4": 275.9, "ωB97M(2)": 296.1, "CCSD(T)": 296.7}], "agreement": {"margin": 4.0, "all methods": {"on_each_member's_sign": {"agree": 7, "disagree": 0}, "on_each_pair's_order": {"agree": 19, "disagree": 1, "too_close_to_tell": 1}}, "PBE0-D3(BJ) against ωB97M-V": {"on_each_member's_sign": {"agree": 7, "disagree": 0}, "on_each_pair's_order": {"agree": 19, "disagree": 0, "too_close_to_tell": 2}, "mean_difference": -12.8, "mean_absolute_difference_as_percent_of_the_mean_size": 4.4, "mean_absolute_difference_in_changes_between_members_as_percent_of_their_mean_size": 9.8}, "r²SCAN-D4 against ωB97M-V": {"on_each_member's_sign": {"agree": 7, "disagree": 0}, "on_each_pair's_order": {"agree": 19, "disagree": 0, "too_close_to_tell": 2}, "mean_difference": -4.1, "mean_absolute_difference_as_percent_of_the_mean_size": 6.7, "mean_absolute_difference_in_changes_between_members_as_percent_of_their_mean_size": 25.5}, "ωB97M(2) against ωB97M-V": {"on_each_member's_sign": {"agree": 7, "disagree": 0}, "on_each_pair's_order": {"agree": 19, "disagree": 0, "too_close_to_tell": 2}, "mean_difference": 4.81, "mean_absolute_difference_as_percent_of_the_mean_size": 2.3, "mean_absolute_difference_in_changes_between_members_as_percent_of_their_mean_size": 10.4}, "CCSD(T) against ωB97M-V": {"on_each_member's_sign": {"agree": 7, "disagree": 0}, "on_each_pair's_order": {"agree": 19, "disagree": 0, "too_close_to_tell": 2}, "mean_difference": 6.83, "mean_absolute_difference_as_percent_of_the_mean_size": 2.5, "mean_absolute_difference_in_changes_between_members_as_percent_of_their_mean_size": 10.3}}}, {"quantity": "the length of the bond that breaks, in Å", "methods_and_checks": ["Relaxed in PBE0-D3(BJ), in the DFT code. On 33 measured gas-phase bond lengths, PBE0-D3(BJ) is off by a mean of 0.009 Å (0.5%), and passes the marks that were set beforehand."], "members": [{"member": "TiHCl3", "PBE0-D3(BJ)": 1.659}, {"member": "ZrHCl3", "PBE0-D3(BJ)": 1.824}, {"member": "HfHCl3", "PBE0-D3(BJ)": 1.811}, {"member": "VHCl3", "PBE0-D3(BJ)": 1.588}, {"member": "CHCl3", "PBE0-D3(BJ)": 1.084}, {"member": "SiHCl3", "PBE0-D3(BJ)": 1.468}, {"member": "SnHCl3", "PBE0-D3(BJ)": 1.694}]}]}